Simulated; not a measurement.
{"formula": "CaPd4CuSn2", "space_group": "R-3m", "property": "relaxed structure and formation energy", "method": {"name": "r²SCAN", "program": "dft", "known_error": "On alloys and other crystals with few anions or none in our tests, it missed measured formation enthalpies by 0.05 eV per atom and volumes by 1.5% on average. Its competing phases and elements may have used any of our builds. Put on one zero, their energies agreed within 0.13 meV per atom in nine of ten, but about one magnetic run in fifty ended in another state."}, "notes": ["The values with spin–orbit coupling rest on a further run, with no atom moved. All the others leave it out.", "The hull is built from a list of measured and predicted phases of these elements, in the same method. Most of those were relaxed by a learned potential and then loosely by DFT, which in a few left the potential's cell as it was.", "In our tests the cohesive energies of 22 transition metals missed by 0.4 eV per atom on average, and a compound carries its elements' errors in proportion.", "The states at the Fermi level are averaged over about 0.1 eV.", "A label such as Pd1 counts that element's sites, in the structure's order.", "The formation energy is relative to fcc Ca, fcc Pd (ferromagnetic in r²SCAN, unlike the real metal; the moments lower that metal by about 10 meV per Pd atom), fcc Cu and grey Sn.", "Our list of phases has no other structure of this formula, so none was compared.", "r²SCAN puts grey tin, the reference for Sn, about 0.1 eV per atom too far below white tin, the metal (against the real difference in Mehl et al., arXiv:2010.07168). So a metal's formation energy can be about 0.1 eV too high for each Sn atom, as our fit to measured intermetallics also finds, with a wide scatter. That changes its energy above the hull only where elemental Sn is a competing phase."], "values": {"formation_energy_eV_per_atom": -0.539, "energy_above_hull_meV_per_atom": 49, "cohesive_energy_eV_per_atom": 4.15, "band_gap_eV": 0.0, "states_at_fermi_level_per_eV_per_atom": 0.42, "unenhanced_sommerfeld_coefficient_mJ_per_K2_per_mol_of_atoms": 0.98, "density_g_per_cm3": 8.86, "volume_Å3_per_atom": 17.97, "magnetic_order": "none", "formation_energy_with_spin_orbit_eV_per_atom": -0.534, "band_gap_with_spin_orbit_eV": 0.0, "states_at_fermi_level_with_spin_orbit_per_eV_per_atom": 0.42, "dimensions_of_bonding": 3, "is_polar": false, "nearest_neighbours_Å": {"Pd–Cu": 2.5, "Pd–Sn": 2.68, "Ca–Pd": 3.05}, "neighbours": {"Ca": "8 Pd (6 at 3.05 and 2 at 3.20 Å) and 6 Sn at 3.43 Å", "Pd1": "4 Sn (1 at 2.75 and 3 at 2.78 Å), 3 Cu at 2.75 Å, 6 Pd (3 at 3.06 and 3 at 3.15 Å) and 1 Ca at 3.20 Å", "Pd2": "1 Cu at 2.50 Å, 3 Sn at 2.68 Å, 3 Ca at 3.05 Å and 3 Pd at 3.06 Å", "Cu": "8 Pd (2 at 2.50 and 6 at 2.75 Å) [cube]", "Sn": "7 Pd (3 at 2.68, 1 at 2.75 and 3 at 2.78 Å), 3 Cu at 3.20 Å and 3 Ca at 3.43 Å"}, "lowest_mixture_of_other_formulas": [{"formula": "CaPd4Sn2", "space_group": "I4/mcm", "share_of_atoms": 0.875, "formation_energy_eV_per_atom": -0.673, "structure_is_by_analogy": true}, {"formula": "Cu", "share_of_atoms": 0.125}], "energy_above_that_mixture_meV_per_atom": 49}, "structure": {"cell": {"a": 4.506, "c": 24.533}, "sites": [["Ca", "3a", 0, 0, 0], ["Pd", "6c", 0, 0, 0.1304], ["Pd", "6c", 0, 0, 0.3979], ["Cu", "3b", 0, 0, 0.5], ["Sn", "6c", 0, 0, 0.2424]], "relaxed_in": "r²SCAN", "before_relaxation": {"source": "a calculated one from the Alexandria database", "space_group": "R-3m", "cell": {"a": 4.587, "c": 23.917}, "sites": [["Ca", "3a", 0, 0, 0], ["Pd", "6c", 0, 0, 0.1292], ["Pd", "6c", 0, 0, 0.3934], ["Cu", "3b", 0, 0, 0.5], ["Sn", "6c", 0, 0, 0.2447]]}}, "notes_on_the_results": {"notes": ["DFT reaches this structure both by itself and after a learned potential has taken the relaxation's first steps. No distortion of lower symmetry was looked for, except any that an order of spins or orbitals brings, so the crystal may be unstable against one.", "No lower state came from starting with parallel spins."]}, "run_times": {"relaxation_and_ground_state": ["The learned potential PET-MAD, first guess at the structure, which DFT may not use (8 atoms): 10 s on 4 vCPUs (AMD EPYC).", "r²SCAN single point, 6 runs (8 atoms): from 9 s (64 k-points, spin-polarised) to 16 s (722 k-points) on 4 vCPUs (AMD EPYC), summing to 71 s.", "r²SCAN relaxation, 2 runs (8 atoms): 11 s (338 k-points, 6 steps) and 12 s (722 k-points, 5 steps) on 16 vCPUs (AMD EPYC).", "r²SCAN relaxation (8 atoms, 108 k-points, 6 steps): 13 s on 4 vCPUs (AMD EPYC).", "r²SCAN single point with band energies (8 atoms, 392 k-points, bands at 180 k-points): 9 s on 16 vCPUs (AMD EPYC).", "r²SCAN single point with density of states (8 atoms, 196 k-points, 1,568-point k-mesh for the density of states): 56 s on 4 vCPUs (Intel Xeon).", "r²SCAN+SOC single point with density of states (8 atoms, 196 k-points, 1,568-point k-mesh for the density of states): 21 s on 16 vCPUs (AMD EPYC).", "Together these used 24 vCPU-minutes."]}}